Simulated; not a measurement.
{"formula": "Y3RhPt2GaSn2", "space_group": "Amm2", "property": "Bader charges", "method": {"name": "r²SCAN, with Bader's analysis of the density", "program": "our DFT code", "known_error": "In our tests on over 100 crystals, our DFT code's and VASP's mean charges of an element differed by 0.01 e in the median, and by about 0.3 e at most, in perchlorates, where our DFT code's match a calculation with all the electrons."}, "notes": ["A Bader charge is not an oxidation state: in a salt it's usually smaller, and in an alloy it also counts how the atoms share the space.", "Our own script averages the atoms' charges, and gives any maximum of the density on a bond between two like atoms of a non-metal or metalloid to those atoms.", "Electrons between the atoms, as in an electride, count as an atom's unless the density has a maximum there.", "The values leave out spin–orbit coupling."], "structure": {"cell": {"a": 3.785, "b": 13.104, "c": 7.509}, "sites": [["Y", "2a", 0, 0, 0], ["Y", "4d", 0, 0.1981, 0.3738], ["Rh", "2a", 0, 0, 0.5691], ["Pt", "4e", 0.5, 0.1653, 0.0825], ["Ga", "2b", 0.5, 0, 0.3221], ["Sn", "4e", 0.5, 0.1273, 0.7078]], "relaxed_in": "r²SCAN", "starting_structure": "a calculated one from the Open Quantum Materials Database"}, "values": {"mean_charges_e": {"Y": 1.74, "Rh": -1.23, "Pt": -1.84, "Ga": -0.1, "Sn": -0.1}, "mean_basin_volumes_Å3": {"Y": 14.8, "Rh": 21.6, "Pt": 27.8, "Ga": 18.2, "Sn": 23.2}}, "ground_state": {"method": "r²SCAN", "program": "our DFT code", "energy_above_hull_meV_per_atom": 10, "magnetic_order": "none"}, "run_times": {"this_property": ["Our DFT code, r²SCAN single point with Bader charges (9 atoms, 480 k-points): 53 s on 4 vCPUs (AMD EPYC)."]}}